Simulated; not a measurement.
{"formula": "Sr3Mo2N6", "space_group": "Imm2", "property": "spin–orbit splittings at the band edges", "method": {"name": "r²SCAN with spin–orbit coupling", "program": "dft", "known_error": "In our tests on 11 semiconductors with no atom heavier than tellurium, r²SCAN's split-off energies were typically 5% under the measured ones (in Carrier and Wei, arXiv:cond-mat/0403409), while its gaps are usually too narrow, and its spin splittings have had only one test against measurement (Sakano et al., arXiv:1205.3005)."}, "notes": ["The bands, and so the gap, were made self-consistent with spin–orbit coupling, with no atom moved.", "Coordinates of k are in the reciprocal axes of the conventional cell.", "The remaining notes are on the crystal's structure and ground state.", "The gap in r²SCAN is typically 20 to 30% too narrow, by our tests."], "caution": "The crystal's structure or ground state is in some doubt; see the notes after the results.", "structure": {"cell": {"a": 3.575, "b": 20.623, "c": 4.77}, "sites": [["Sr", "2a", 0, 0, 0], ["Sr", "4d", 0, 0.1836, 0.0738], ["Mo", "4d", 0, 0.3939, 0.0537], ["N", "4d", 0, 0.0765, 0.439], ["N", "4d", 0, 0.3074, 0.9941], ["N", "4d", 0, 0.4054, 0.4257]], "relaxed_in": "r²SCAN", "starting_structure": "a guess, made by putting other elements into another crystal's structure, and relaxing or resizing it with learned potentials"}, "values": {"r²SCAN_gap_without_the_coupling_eV": 1.43, "r²SCAN_gap_with_the_coupling_eV": 1.42, "valence_top_at": "near k = (0.28, 0.03, 0.51)", "conduction_bottom_at": "near k = (0.5, 0, 0)", "valence_spin_splitting_meV": 1, "conduction_spin_splitting_meV": 6, "conduction_spin_splitting_coefficient_α_eV_Å": 0.05}, "ground_state": {"method": "r²SCAN", "program": "dft", "energy_above_hull_meV_per_atom": 0, "magnetic_order": "none"}, "notes_on_the_results": {"notes": ["Without the coupling, neither edge is a threefold level that lies clear of the other bands, so no split-off energy is given.", "Spins at the valence edge: the band's two branches lie 1.1 meV apart. The edge is a valley away from the k-points at which time reversal makes them meet, so it has no linear coefficient.", "Spins at the conduction edge: the band's two branches lie 6.3 meV apart. The edge lies 0.152 Å⁻¹ from the zone-boundary point k = (0.5, 0.5, 0), where time reversal makes them meet, and 4.0 meV lower than the band there. Near that point they part by 2αk, with a linear coefficient α of 0.05 eV Å roughly along [3 1 0] and next to nothing across it. The spins keep mostly to one axis, along [1 −1 0]. Their component along it makes up 93% of their squared length, with each direction of k weighted by its splitting squared. Rashba's pattern makes up 27% of the spins' squared length, with the same weights.", "The remaining notes are on the crystal's structure and ground state.", "The crystal's relaxation moved far from the starting structure.", "The crystal's relaxation began in space group C2 with 11 atoms in the primitive cell, and ended within 0.03 Å of the higher symmetry of space group Imm2."]}, "run_times": {"this_property": ["r²SCAN+SOC single point with band energies (11 atoms, 64 k-points, with a search for the band edges over many further k-points): 32 s on 16 vCPUs (AMD EPYC)."]}}